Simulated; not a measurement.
{"formula": "AgMg2AlSe4", "space_group": "I-42m", "property": "Seebeck coefficient against doping and temperature", "of": {"carriers": "electrons"}, "method": {"name": "Boltzmann equation at a constant relaxation time, on r²SCAN's bands with spin–orbit coupling and without rVV10", "program": "The DFT code and BoltzTraP2 26.3.1"}, "notes": ["BoltzTraP2 interpolated the bands from 160 k-points that symmetry leaves distinct, and misses further points near the edges by about 2 meV.", "Each mass is that of one parabolic band with as many electrons and the same conductivity or Seebeck coefficient.", "The values without an axis are for grains of all orientations side by side.", "While one sign of carrier conducts, the coefficient depends on how the relaxation time changes with energy, and not on its length. The second set of values has scattering in proportion to the density of states, which in doped crystals missed measurements by more, nearly always falling short, and sometimes had the wrong sign.", "The highest power factor is sought among the dopings of 10¹⁷ to 10²¹ per cm³ that give the coefficient the carriers' own sign, and leave the Fermi level within 0.5 eV of the gap.", "Doping only moves the Fermi level in the static crystal's bands, which is crude at 10²¹ per cm³. Phonon drag and polarons are left out, and whether the crystal can be so doped or so heated isn't calculated.", "The remaining notes are on the crystal's structure and ground state.", "r²SCAN+rVV10 puts Cu's and Ag's filled d levels too high, so such a compound's gap is typically 0.6 to 1.1 eV too narrow, and can close."], "caution": "Some of these results are doubtful; see the notes after them.", "structure": {"cell": {"a": 5.972, "c": 11.287}, "sites": [["Ag", "2a", 0, 0, 0], ["Mg", "4d", 0, 0.5, 0.25], ["Al", "2b", 0, 0, 0.5], ["Se", "8i", 0.2305, 0.2305, 0.3775]], "relaxed_in": "r²SCAN+rVV10", "starting_structure": "a calculated one from the Alexandria database"}, "values": {"net_doping_per_cm3": [1e+18, 1e+19, 1e+20, 1e+21], "seebeck_coefficient_microvolt_per_K": {"300 K": [-286, -115, -30, null], "600 K": [-376, -189, -59, null], "900 K": [-431, -239, -88, null]}, "seebeck_coefficient_with_scattering_by_density_of_states_microvolt_per_K": {"300 K": [-237, -79, -13, null], "600 K": [-323, -141, -27, null], "900 K": [-375, -185, -43, null]}, "seebeck_coefficient_by_axis_microvolt_per_K": {"a": {"300 K": [-286, -115, -30, null], "600 K": [-376, -189, -59, null], "900 K": [-431, -239, -88, null]}, "c": {"300 K": [-286, -115, -30, null], "600 K": [-376, -189, -59, null], "900 K": [-431, -239, -88, null]}}, "conductivity_over_relaxation_time_1e18_per_ohm_m_s": {"300 K": [0.14, 1.3, 11, null], "600 K": [0.13, 1.3, 11, null], "900 K": [0.12, 1.2, 11, null]}, "conductivity_over_relaxation_time_by_axis_1e18_per_ohm_m_s": {"a": {"300 K": [0.14, 1.3, 11, null], "600 K": [0.13, 1.3, 11, null], "900 K": [0.13, 1.2, 11, null]}, "c": {"300 K": [0.14, 1.3, 11, null], "600 K": [0.13, 1.3, 11, null], "900 K": [0.12, 1.2, 10, null]}}, "fermi_level_above_the_conduction_band_bottom_eV": {"300 K": [-0.02, 0.08, 0.35, null], "600 K": [-0.09, 0.05, 0.34, null], "900 K": [-0.19, 0.0, 0.33, null]}, "conductivity_mass_in_electron_masses": {"300 K": [0.2, 0.21, 0.26, null], "600 K": [0.21, 0.22, 0.26, null], "900 K": [0.23, 0.23, 0.27, null]}, "seebeck_mass_in_electron_masses": {"300 K": [0.2, 0.2, 0.22, null], "600 K": [0.2, 0.2, 0.22, null], "900 K": [0.2, 0.21, 0.22, null]}, "highest_power_factor_over_relaxation_time_1e10_W_per_m_K2_s": {"300 K": 1.8, "600 K": 4.9, "900 K": 8.8}, "doping_at_that_power_factor_per_cm3": {"300 K": 8e+18, "600 K": 2e+19, "900 K": 4e+19}, "seebeck_coefficient_at_that_power_factor_microvolt_per_K": {"300 K": -132, "600 K": -135, "900 K": -136}, "gap_of_these_bands_eV": 2.41}, "ground_state": {"method": "r²SCAN+rVV10", "program": "dft", "energy_above_hull_meV_per_atom": 10, "magnetic_order": "none"}, "notes_on_the_results": {"notes": ["The bands have a gap of 2.41 eV, against a gap of 2.43 eV without spin–orbit coupling.", "Within 0.3 eV of their bottom, the conduction bands have minima at Γ (one valley).", "A null Seebeck coefficient at one doping is where the Fermi level would lie over 0.5 eV beyond the gap, which wasn't calculated."], "on_the_method": {"known_error": "In our only tests with gaps over 1 eV in r²SCAN, on three oxides and TiCoSb, whose gaps reach 2.2 eV, it fell short of all 14 measured coefficients, typically by a third."}}, "run_times": {"this_property": ["r²SCAN single point, 2 runs (8 atoms): 6 s (75 k-points) and 15 s (200 k-points) on 4 vCPUs (Intel Xeon).", "r²SCAN single point with band energies, 2 runs (8 atoms, 75 k-points): 6 s (bands at 10 k-points) and 13 s (bands at 50 k-points) on 4 vCPUs (Intel Xeon).", "r²SCAN+SOC single point with band energies, 3 runs (8 atoms, 75 k-points): from 13 s (bands at 28 k-points) to 36 s (bands at 138 k-points) on 16 vCPUs (AMD EPYC), summing to 65 s.", "r²SCAN+SOC single point with band energies (8 atoms, 75 k-points, bands at 3 k-points): 24 s on 4 vCPUs (AMD EPYC).", "BoltzTraP2, band interpolation and Boltzmann transport (8 atoms, 12 bands, 160 irreducible k-points): 8 s on 4 vCPUs (AMD EPYC).", "BoltzTraP2, band interpolation and search for valleys (8 atoms, 12 bands, 160 irreducible k-points): 7 s on 4 vCPUs (AMD EPYC).", "Together these used 23 vCPU-minutes."]}}